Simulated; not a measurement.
{"formula": "BiNiO(AsO4)", "space_group": "P-1", "property": "surface energy and band edges", "of": {"face": "(1 0 0)", "termination": "BiO, with O at 0.70 Å beneath it as cut"}, "method": {"name": "r²SCAN+U (U = 2.4 eV on Ni) on a slab, with HSE06 for the band edges that are marked so", "program": "dft", "known_error": "Magnets with a gap are untested, and on ten faces of other crystals ionisation energies were on average 0.8 eV too low in r²SCAN and 0.4 eV off in HSE06, and up to 1.7 and 1.1 too low. No slab in those tests had a U."}, "notes": ["The slab was started in the crystal's magnetic order, and no other was tried at the face.", "The band edges are the crystal's own, and leave out the face's states in the gap.", "The moments are sizes, for each element's outermost atoms, however deep those lie. Each is within a sphere whose radius is about 0.4 of its atom's shortest bond, so a change in that bond at the face changes the value by that alone.", "The cut breaks 4.7 Bi–O (2.26 Å) and 4.7 Ni–O (2.07 Å) bonds per nm², for the two new faces together.", "With a U, the d or f electrons at a face may have several states, and no other was sought.", "The slab is bare and stoichiometric. A learned potential (PET-OMat) chose its cut and starting positions, from which r²SCAN+U relaxed it, with its middle held. A reconstruction may have been missed.", "The remaining notes are on the crystal's structure and ground state.", "In our tests on oxides of divalent Mn or Ni, the gap in r²SCAN with a U was mostly too narrow, by up to 1.8 eV.", "With spin–orbit coupling a gap in r²SCAN+U is usually too narrow, so it needn't be nearer the real one than the gap without.", "r²SCAN+U can choose the wrong magnetic order, or give one to a crystal that really has none."], "caution": "The crystal's structure or ground state is in some doubt; see the notes after the results.", "structure": {"cell": {"a": 5.248, "b": 6.73, "c": 6.843, "alpha": 111.32, "beta": 107.17, "gamma": 95.77}, "sites": [["Bi", "2i", 0.0949, 0.2656, 0.0346], ["Ni", "2i", 0.3323, 0.8647, 0.7379], ["As", "2i", 0.3419, 0.3126, 0.6108], ["O", "2i", 0.0825, 0.2754, 0.3745], ["O", "2i", 0.2326, 0.1516, 0.7256], ["O", "2i", 0.2691, -0.0013, 0.0474], ["O", "2i", 0.3676, 0.7385, 0.4299], ["O", "2i", 0.416, 0.5817, 0.7966]], "relaxed_in": "r²SCAN+U (U = 2.4 eV on Ni)", "starting_structure": "a measured one from the Crystallography Open Database", "slab": {"atoms": 160, "thickness_A": 24.4, "surface_cell": {"a": 6.84, "b": 12.69, "gamma": 98.8}}}, "values": {"surface_energy_J_per_m2": 0.53, "ionisation_energy_eV": 6.1, "electron_affinity_eV": 2.51, "ionisation_energy_hse06_eV": 6.57, "electron_affinity_hse06_eV": 2.17, "gap_at_face_eV": 3.4, "filled_surface_states_above_valence_top_eV": 0.19, "tensile_surface_stress_averaged_over_directions_N_per_m": 0.3, "outer_atoms_move_out_from_slab_middle_A": {"Bi": -0.11, "O": 0.0}, "moment_within_spheres_of_topmost_atoms_μB": {"Ni": 1.67}, "their_moment_within_spheres_in_the_crystal_μB": {"Ni": 1.71}}, "ground_state": {"method": "r²SCAN+U", "program": "dft", "energy_above_hull_meV_per_atom": 0, "magnetic_order": "antiferromagnetic"}, "notes_on_the_results": {"notes": ["The values leave out spin–orbit coupling, which takes the crystal's gap from 3.60 to 3.37 eV, and can move both band edges.", "The remaining notes are on the crystal's structure and ground state.", "The ground state's band edges weren't searched for again with spin–orbit coupling, so its gap with that may be too wide."]}, "run_times": {"this_property": ["The learned potential PET-OMat, first guess at the structure, which DFT may not use (32 atoms): 12 s on 4 vCPUs (AMD EPYC).", "The learned potential PET-OMat, screening and relaxations of candidate slabs, 5 runs: from 8 s (at most 96 atoms) to 10 min (at most 96 atoms, 11 faces) on 16 vCPUs, summing to 23 min.", "r²SCAN+U relaxation in a fixed cell (96 atoms, 6 k-points, spin-polarised, cell with vacuum, 6 steps): 7 s on one H100 GPU.", "r²SCAN+U relaxation in a fixed cell, 4 runs (spin-polarised, cell with vacuum): from 90 s (64 atoms, 4 k-points, 6 steps) to 6.8 min (128 atoms, 4 k-points, 6 steps) on 16 vCPUs (AMD EPYC), summing to 17 min.", "r²SCAN+U relaxation in a fixed cell (192 atoms, 4 k-points, spin-polarised, cell with vacuum, 8 steps): 9.4 min on 32 vCPUs (AMD EPYC).", "r²SCAN+U single point, 11 runs (spin-polarised): from 19 s (32 atoms, 45 k-points) to 6.3 min (192 atoms, 4 k-points, cell with vacuum) on 16 vCPUs (AMD EPYC), summing to 22 min.", "r²SCAN+U single point (32 atoms, 30 k-points, spin-polarised): 32 s on 4 vCPUs (AMD EPYC 9R45).", "r²SCAN+U single point with band energies, 5 runs (spin-polarised): from 15 s (32 atoms, 18 k-points, bands at 1 k-point) to 17 min (192 atoms, 4 k-points, bands at 14 k-points, cell with vacuum) on 16 vCPUs (AMD EPYC), summing to 28 min.", "HSE06 single point with band energies (32 atoms, 18 k-points, bands at 4 k-points, spin-polarised): 2.3 min on 16 vCPUs (AMD EPYC).", "HSE06 single point, 3 runs (spin-polarised, cell with vacuum): from 78 min (96 atoms, 2 k-points) to 7.8 h (128 atoms, 2 k-points) on 32 vCPUs, summing to 11 h.", "Together these used 367 vCPU-hours and 7 s of an H100.", "These runs were for 3 cuts of its faces together."]}}